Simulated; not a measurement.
{"title": "HF breaking the Si–O back bond of (*O)₃SiF, with a neighbouring group of the surface as the proton's relay, on α-quartz SiO₂(10-10) with 7.6 vicinal silanols per nm²", "sort": "cleavage of a back bond", "process": "chemical etching, by neutral molecules or atoms in a vacuum, with no ions, light or solvent", "equation": "(*O)₃SiF + HF(g) → (*O)₂SiF₂ + *OH", "notation": "A star marks an atom that is bound to the rest of the solid, a dot a dangling bond, and (g) one molecule or atom in the gas.", "surface": "α-quartz SiO₂(10-10) with 7.6 vicinal silanols per nm². On the reacting Si atom, F took the place of OH.", "molecules": ["HF, hydrogen fluoride"], "series": [{"series": "A molecule breaks one of a surface atom's bonds (the etchant: HF; the surface: α-quartz SiO₂(10-10) with 7.6 vicinal silanols per nm²; the site: 1; the bond: to *O (a back bond); the atom's end groups: F; the atom's bonds to the solid: 3)", "what_changes": "the proton's relay", "here": "a group of the surface"}, {"series": "A molecule breaks one of a surface atom's bonds (the etchant: HF; the proton's relay: a group of the surface; the surface: α-quartz SiO₂(10-10) with 7.6 vicinal silanols per nm²; the site: 1; the bond: to *O (a back bond); the atom's bonds to the solid: 3)", "what_changes": "the atom's end groups", "here": "F"}, {"series": "A molecule breaks one of a surface atom's bonds (the etchant: HF; the proton's relay: a group of the surface; the atom's end groups: F; the atom's bonds to the solid: 3; the kind of bond: one to the solid)", "what_changes": "the surface and its site, and where an atom has unlike bonds the one that breaks", "here": "α-quartz SiO₂(10-10) with 7.6 vicinal silanols per nm²; site 1; (*O)₃SiF; bond to *O (a back bond)"}, {"series": "A molecule breaks one of a surface atom's bonds (the etchant: HF; the proton's relay: a group of the surface; the surface: α-quartz SiO₂(10-10) with 7.6 vicinal silanols per nm²; the site: 1; the atom's end groups at first: F; the kind of bond: one to the solid; the earlier steps' gas: HF)", "what_changes": "the number of earlier steps on that atom", "here": "0, (*O)₃SiF, bond to *O (a back bond)"}], "method": {"slab": "The slab was cut from the bulk crystal, with six planes of Si. Its lowest layers are held at the bulk's places, and their cut bonds are capped with OH. Its top was annealed with the learned potential PET-MAD-S 1.6, and r²SCAN+rVV10 then chose among several forms. For this record DFT relaxed all but the 50 held atoms of the slab's 119 (Si₃₀H₁₉O₆₉F), in a periodic cell of 11.12 by 11.80 Å at 85° (1.31 nm²) that is 25 Å high. The cell's sides and the held atoms' places were set beforehand, with our DFT code, another plane-wave PAW code.", "dft": "Plane-wave PAW DFT in VASP 6.6.1, with a cutoff of 500 eV, the Γ point alone, Gaussian smearing of 0.01 eV and a dipole correction. Each gas is one molecule in a box, at the same cutoff. The PAW datasets are VASP's F_GW_new, H_GW, O_GW_new and Si, whose projectors are applied in real space on slabs. Structures were converged on r²SCAN+rVV10's own forces, to 0.03 eV/Å unless a doubt says otherwise, by our optimiser, in which a learned potential only chooses the next point. Each energy is then a single point from a fresh start, with its total moment held at a whole number. Where a closed shell on a slab had orbitals that polarise easily, or a narrow gap, a start with opposed moments was tried too, and a triplet if that won, if the gap was narrow or, in r²SCAN+rVV10, if one atom had filled and empty levels close together. A molecule with a small gap was tried at other total moments. Other methods began from r²SCAN+rVV10's moments, and on a slab kept an open shell's total. The lowest state is given, and that search can miss a lower one. The values in HSE06-D3(BJ), rev-vdW-DF2 and RPBE are such single points on r²SCAN+rVV10's structures, and not those methods' own minima or saddles. RPBE has no dispersion term, so can put a state that dispersion binds, as it does a large adsorbed molecule, far too high. Short launches in RPBE start each run, seed its spins, and print the charges of r²SCAN+rVV10's orbitals, which they then hold still. Their energies and forces, of which VASP can warn, aren't used. HSE06's exact exchange is on VASP's coarser grid (PRECFOCK = Fast), which by an estimate puts about 1% of such cases off by 0.02 to 0.05 eV, or over 10% of a small value.", "search": "Paths were searched with the potential PET-MAD (PET-MAD-S 1.6, learned from r²SCAN without spin), with D3(BJ) added. From 8 choices of reacting atoms it relaxed 179 poses with the bonds half made, tried to climb from 26 of them to saddles, and drove the bonds from 16 other starts, and found 27 paths, repeats included. 5 of the lowest paths were then tried in DFT. The record gives one that runs downhill from the gas if there is one, and otherwise the lowest, preferring those without side reactions. Each saddle has a negative curvature in DFT, and was followed down on both sides. A lower path, or another reaction altogether, may exist. Any barrier between the gas and the path's start wasn't searched for in DFT. Beside those counts, a second search from 40 new starts, with another learned potential, offered DFT two further paths. The lowest product was also sought by a second search, from new starts. Paths were only sought at the bonds that have a relay nearby, but products at any of the site's like bonds. Adsorbed forms were then sought again, by 113 relaxations on PET-MAD, this time also keeping those in which a proton passes to a base. DFT relaxed none of the new forms.", "clusters": "A value “on a cluster” is the slab's in HSE06-D3(BJ), plus the named method's less HSE06-D3(BJ)'s on H10F2O4Si3, which is cut from each structure around the reacting atoms, with H on its 8 cut bonds. A gas is its own cluster. Those runs are PySCF's, all-electron and scalar-relativistic (X2C), with density fitting and no counterpoise correction. The functionals are in x2c-TZVPPall with added diffuse functions, and the VV10 and rVV10 terms are evaluated on densities that were converged without them. CCSD(T) is on restricted Hartree–Fock orbitals in x2c-TZVPPall, with a frozen core, and without the empty natural orbitals that MP2 and HSE06 hardly fill. MP2 adds those orbitals and the step to x2c-QZVPPall with diffuse functions, without extrapolating. Whatever the cluster leaves out, such as most of a molecule's binding by dispersion, stays the hybrid's. As a test of the cut, the change from r²SCAN+rVV10 to HSE06-D3(BJ) in the barrier differs by 0.02 eV between cluster and slab, or 1% of that value. In six steps of deposition, ωB97M-V's values on a cluster lay a mean 0.07 eV (6%) from its values on the whole slab in our DFT code, mostly binding more, and 0.19 eV (25%) for one adsorption.", "zero_point_terms": "They are harmonic, from the vibrations of 11 atoms at and around the reacting bonds, with all the others held. DFT's are from central differences of 0.03 Å, which soften the turning of an X–H, so that a free H₂'s or HF's reads up to about 200i cm⁻¹. "}, "known_errors": ["Where 17 saddles from the same search were set against experiments, mostly for small molecules on silicon and metals, r²SCAN+rVV10's energy from the gas was off by 0.38 eV on average (70% of their mean size), and too low in 16. Against seven measured activation energies of eliminations from silanes, halodisilanes and germanes in the gas, r²SCAN+rVV10 with zero-point terms was off by 0.18 eV on average (8%), and missed our mark on the changes between like reactions (0.28 eV off, or about 100% of their mean size). On those molecules ωB97M-V (7%) and CCSD(T) (5%) met our marks. The highest step of one atom's removal didn't predict the measured activation energies of eight whole etches of Si and SiO₂, and missed our mark. Three of those, all by halogens or their atoms, had a stage for which no path to a stable product was found, and the other five were off by 0.8 eV on average (about 80%). These checks, and any counts of repeated searches, are from calculations in our DFT code, another code. The quickest 26 of 28 steps that were searched afresh in both codes had the same sort of outcome, though in one a search found only a part of the path. Their r²SCAN+rVV10 barriers and other energies differed by a mean 0.018 eV (under 2%), and by at most 0.05 eV but for two reaction energies (0.13 and 0.28 eV), whose searches probably found different products. The other 2 weren't compared.", "In a random 44 steps with a whole barrier, a harder search from another seed moved that by a mean 0.04 eV (3%), and lowered no highest saddle by over 0.05 eV, but in two it found only a barrier 0.3 or 0.5 eV (5 or 48%) higher. Of eight with a partial or stray path, it lowered one by 1.05 eV (75% of those barriers' mean). Of 11 with no barrier, it gave a saddle in one. ", "Energies are electronic ones, extrapolated to no smearing, with no zero-point, thermal or entropy terms and no spin–orbit coupling. They hold for this slab and coverage, and the slab's size wasn't varied for this case.", "A lower adsorbed form may still lie nearby. "], "reacting_bonds": {"mechanism_searched": "The reacting Si atom gains F, and the O atom from which it parts gains H. The proton goes by way of a neighbouring group of the surface, which takes it and gives up one of its own.", "site_and_mechanism": "by a relay", "bonds_to_form": ["Si71–F120", "O101–H121", "O56–H106"], "bonds_to_break": ["F120–H121", "O101–H106", "Si71–O56"]}, "outcome": "One saddle was found on the path.", "values": [{"quantity": "barrier", "definition": "The energy of the saddle less that of the path's start.", "eV": {"r²SCAN+rVV10": 1.71, "CCSD(T) on a cluster": 1.97, "HSE06-D3(BJ)": 1.89, "rev-vdW-DF2": 1.7, "RPBE": 2.25, "ωB97M-V on a cluster": 1.83}, "agreement": "The slab's 3 methods with dispersion span 0.19 eV, or 11% of r²SCAN+rVV10's value.", "zero_point_term_to_add_eV": {"r²SCAN+rVV10": 0.0}}, {"quantity": "saddle's energy from the gas", "definition": "The energy of the saddle less that of the reactants apart. It's negative where the saddle lies below the gas's level.", "eV": {"r²SCAN+rVV10": 0.96, "CCSD(T) on a cluster": 1.34, "HSE06-D3(BJ)": 1.24, "rev-vdW-DF2": 1.05, "RPBE": 1.95, "ωB97M-V on a cluster": 1.18}, "agreement": "The slab's 3 methods with dispersion agree on the sign, and span 0.28 eV, or 29% of r²SCAN+rVV10's value. RPBE, without dispersion, has the same sign as r²SCAN+rVV10.", "zero_point_term_to_add_eV": {"r²SCAN+rVV10": 0.09}}, {"quantity": "reverse barrier", "definition": "The energy of the saddle less that of the path's end.", "eV": {"r²SCAN+rVV10": 1.42, "CCSD(T) on a cluster": 1.65, "HSE06-D3(BJ)": 1.54, "rev-vdW-DF2": 1.39, "RPBE": 2.05, "ωB97M-V on a cluster": 1.5}, "agreement": "The slab's 3 methods with dispersion span 0.15 eV, or 11% of r²SCAN+rVV10's value.", "zero_point_term_to_add_eV": {"r²SCAN+rVV10": -0.01}}, {"quantity": "adsorption energy", "definition": "The energy of the path's start less that of the reactants apart. It's negative where the gas binds, before it reacts. Only places near the reacting sites were searched.", "eV": {"r²SCAN+rVV10": -0.75, "CCSD(T) on a cluster": -0.63, "HSE06-D3(BJ)": -0.66, "rev-vdW-DF2": -0.65, "RPBE": -0.29, "ωB97M-V on a cluster": -0.65}, "agreement": "The slab's 3 methods with dispersion agree on the sign, and span 0.10 eV, or 13% of r²SCAN+rVV10's value. RPBE, without dispersion, has the same sign as r²SCAN+rVV10.", "zero_point_term_to_add_eV": {"r²SCAN+rVV10": 0.09}}, {"quantity": "reaction energy"}], "rate_constants": {"about": "log₁₀ of rates in s⁻¹ over one saddle at one site, by harmonic transition-state theory. Each takes its method's energies, and r²SCAN+rVV10's quantum vibrations of the atoms that the zero-point terms cover, with those under 50 cm⁻¹ raised to that. The spread is that of the methods with dispersion. It isn't the whole error, since tunnelling, other paths, anharmonic motion and the other atoms' entropy are left out. None is given where a barrier is too low for the theory, or from a molecule that the method binds by under 3kT. They haven't been checked against measurements, and aren't rates of growth or etching.", "tables": [{"of": "From the gas over the saddle. It's for a free site and an ideal gas at 1 Torr, and holds while adsorbed molecules mostly desorb again. None is given where they would mostly fill the site.", "rates": [{"celsius": 25, "log10_per_second": {"r²SCAN+rVV10": null, "CCSD(T) on a cluster": -21.6, "HSE06-D3(BJ)": null, "rev-vdW-DF2": -16.6, "RPBE": -31.9, "ωB97M-V on a cluster": -18.8}}, {"celsius": 250, "log10_per_second": {"r²SCAN+rVV10": -7.9, "CCSD(T) on a cluster": -11.6, "HSE06-D3(BJ)": -10.6, "rev-vdW-DF2": -8.7, "RPBE": -17.4, "ωB97M-V on a cluster": -10.0}, "spread_in_decades": 3.7}, {"celsius": 600, "log10_per_second": {"r²SCAN+rVV10": -4.0, "CCSD(T) on a cluster": -6.2, "HSE06-D3(BJ)": -5.6, "rev-vdW-DF2": -4.5, "RPBE": -9.7, "ωB97M-V on a cluster": -5.3}, "spread_in_decades": 2.2}]}, {"of": "From the path's start over the saddle. The molecule can desorb instead, so this doesn't rank gases by how readily they react.", "rates": [{"celsius": 25, "log10_per_second": {"r²SCAN+rVV10": -16.8, "CCSD(T) on a cluster": -21.1, "HSE06-D3(BJ)": -19.9, "rev-vdW-DF2": -16.6, "RPBE": -25.8, "ωB97M-V on a cluster": -18.8}, "spread_in_decades": 4.5}, {"celsius": 250, "log10_per_second": {"r²SCAN+rVV10": -4.4, "CCSD(T) on a cluster": -6.9, "HSE06-D3(BJ)": -6.2, "rev-vdW-DF2": -4.3, "RPBE": -9.6, "ωB97M-V on a cluster": -5.6}, "spread_in_decades": 2.6}, {"celsius": 600, "log10_per_second": {"r²SCAN+rVV10": 2.1, "CCSD(T) on a cluster": 0.6, "HSE06-D3(BJ)": 1.0, "rev-vdW-DF2": 2.1, "RPBE": null, "ωB97M-V on a cluster": 1.4}, "spread_in_decades": 1.5}]}, {"of": "Backwards from the path's end over the saddle.", "rates": [{"celsius": 25, "log10_per_second": {"r²SCAN+rVV10": -11.8, "CCSD(T) on a cluster": -15.6, "HSE06-D3(BJ)": -13.8, "rev-vdW-DF2": -11.2, "RPBE": -22.5, "ωB97M-V on a cluster": -13.2}, "spread_in_decades": 4.4}, {"celsius": 250, "log10_per_second": {"r²SCAN+rVV10": -1.7, "CCSD(T) on a cluster": -3.9, "HSE06-D3(BJ)": -2.8, "rev-vdW-DF2": -1.4, "RPBE": -7.8, "ωB97M-V on a cluster": -2.5}, "spread_in_decades": 2.5}, {"celsius": 600, "log10_per_second": {"r²SCAN+rVV10": 3.6, "CCSD(T) on a cluster": 2.3, "HSE06-D3(BJ)": 2.9, "rev-vdW-DF2": 3.8, "RPBE": 0.0, "ωB97M-V on a cluster": 3.1}, "spread_in_decades": 1.5}]}]}, "notes": ["A separate search over sites and conformers found no product of this equation alone that lies more than 0.05 eV below this path's."], "states": {"about": "All of these are r²SCAN+rVV10's, unless a key names another method. An atom's number is its place in the cell, and a bonded neighbour is any atom within about 1.3 times the sum of the covalent radii, which at a saddle can be a mere contact. Energies count from the surface before the step, with any arriving gas far away. An imaginary wavenumber is from DFT's curvature along a direction that the optimiser's model gave, so its size is roughly a lower limit. Stiff vibrations are the harmonic ones above 1300 cm⁻¹, of the atoms around the reacting bonds alone. A slab's gap and edges are those of the whole thin slab at its k-points, surface states and underside included, so they aren't the material's own. Where a molecule has no bound empty level, its LUMO is a state of its box. The dipole is the whole cell's, and is positive where its positive end is on top. Bader's charges are from VASP's smooth valence density, in basins that critic2 found, and in tests lay up to 0.23 e from those of our DFT code (about 6% of Si's, and 10% of H's). ", "in_order": [{"state": "the surface before the step", "is": "a minimum", "lengths_Å": {"O56–H106": 4.3, "O101–H106": 0.97, "Si71–O56": 1.61}, "stiff_vibrations_per_cm": [3739], "bonded_neighbours_Å": {"O56": "Si71 1.61, Si46 1.62", "Si71": "F119 1.58, O77 1.61, O56 1.61, O65 1.61", "O101": "H106 0.97, Si66 1.61", "H106": "O101 0.97"}, "bader_charges_e": {"O56": -1.62, "Si71": 3.26, "O101": -1.49, "H106": 0.69}, "gap_eV": {"r²SCAN+rVV10": 6.3, "HSE06-D3(BJ)": 7.42}, "band_edges_from_the_vacuum_eV": {"r²SCAN+rVV10": {"highest_filled": -8.35, "lowest_empty": -2.05}, "HSE06-D3(BJ)": {"highest_filled": -9.28, "lowest_empty": -1.86}}, "dipole_e_Å": -0.24, "angles_deg": {"Si71–O56–Si46": 140}}, {"state": "the arriving gas", "is": "a molecule of HF", "lengths_Å": {"F120–H121": 0.92}, "stiff_vibrations_per_cm": [4055], "bonded_neighbours_Å": {"F120": "H121 0.92", "H121": "F120 0.92"}, "bader_charges_e": {"F120": -0.77, "H121": 0.77}, "homo_lumo_gap_eV": {"r²SCAN+rVV10": 9.72, "HSE06-D3(BJ)": 10.73}}, {"state": "the path's start", "is": "a minimum", "energy_eV": -0.75, "lengths_Å": {"Si71–F120": 3.84, "O101–H121": 1.64, "O56–H106": 4.05, "F120–H121": 0.96, "O101–H106": 0.97, "Si71–O56": 1.61}, "stiff_vibrations_per_cm": [3306, 3742], "bonded_neighbours_Å": {"O56": "Si71 1.61, Si46 1.63", "Si71": "F119 1.58, O77 1.60, O56 1.61, O65 1.62", "O101": "H106 0.97, Si66 1.64", "H106": "O101 0.97", "F120": "H121 0.96", "H121": "F120 0.96"}, "bader_charges_e": {"O56": -1.62, "Si71": 3.26, "O101": -1.48, "H106": 0.7, "F120": -0.81, "H121": 0.79, "sum over the atoms from the gas": -0.02}, "gap_eV": {"r²SCAN+rVV10": 6.42, "HSE06-D3(BJ)": 7.52}, "dipole_e_Å": -0.33}, {"state": "the saddle", "is": "a saddle", "energy_eV": 0.96, "lengths_Å": {"Si71–F120": 1.88, "O101–H121": 1.03, "O56–H106": 1.78, "F120–H121": 1.56, "O101–H106": 1.0, "Si71–O56": 1.7}, "angles_deg": {"H121–F120–Si71": 99, "O56–Si71–F120": 83, "F120–H121–O101": 143, "H106–O101–H121": 97, "O101–H106–O56": 146, "Si71–O56–H106": 87}, "imaginary_wavenumber_per_cm": 270, "stiff_vibrations_per_cm": [1686, 2799, 3123], "bonded_neighbours_Å": {"O56": "Si46 1.64, Si71 1.70", "Si71": "O77 1.62, O65 1.69, O56 1.70, F119 1.62, F120 1.88", "O101": "H106 1.00, H121 1.03, Si66 1.74", "H106": "O101 1.00", "F120": "Si71 1.88", "H121": "O101 1.03"}, "bader_charges_e": {"O56": -1.6, "Si71": 3.27, "O101": -1.42, "H106": 0.68, "F120": -0.84, "H121": 0.72, "sum over the atoms from the gas": -0.12}, "gap_eV": {"r²SCAN+rVV10": 6.18, "HSE06-D3(BJ)": 7.29}, "dipole_e_Å": -0.38}, {"state": "the path's end", "is": "a minimum", "energy_eV": -0.46, "lengths_Å": {"Si71–F120": 1.59, "O101–H121": 0.96, "O56–H106": 0.97, "F120–H121": 1.87, "O101–H106": 3.61, "Si71–O56": 2.95}, "stiff_vibrations_per_cm": [3706, 3796], "bonded_neighbours_Å": {"O56": "H106 0.97, Si46 1.62", "Si71": "F119 1.58, F120 1.59, O77 1.60, O65 1.60", "O101": "H121 0.96, Si66 1.61", "H106": "O56 0.97", "F120": "Si71 1.59", "H121": "O101 0.96"}, "bader_charges_e": {"O56": -1.48, "Si71": 3.27, "O101": -1.49, "H106": 0.68, "F120": -0.85, "H121": 0.69, "sum over the atoms from the gas": -0.15}, "gap_eV": {"r²SCAN+rVV10": 6.11, "HSE06-D3(BJ)": 7.23}, "dipole_e_Å": -0.4}]}, "structures": {"about": "Positions in Å of the reacting groups and the atoms that hold them, with the vacuum along +z. The minima and saddles are r²SCAN+rVV10's. The slab is periodic in its plane, so two bonded atoms may be printed a cell apart.", "the path's start": "Si46 5.84 11.05 11.41; O56 4.64 10.95 12.50; O65 2.61 9.30 13.16; Si66 3.73 14.32 13.48; Si71 4.03 9.94 13.60; O77 5.07 8.76 13.91; O101 3.36 13.38 14.77; H106 2.45 13.22 15.04; F119 3.80 10.71 14.95; F120 5.53 12.59 15.93; H121 4.66 12.76 15.56", "the saddle": "Si46 5.74 11.03 11.43; O56 4.46 10.95 12.44; O65 2.76 9.23 13.08; Si66 3.96 14.39 13.10; Si71 4.09 9.99 13.81; O77 5.16 8.79 13.97; O101 3.63 12.95 14.01; H106 3.59 12.27 13.28; F119 3.22 10.35 15.12; F120 5.24 11.21 14.67; H121 4.35 12.49 14.58", "the path's end": "Si46 5.76 11.03 11.38; O56 4.51 11.01 12.42; O65 2.44 9.20 13.65; Si66 3.69 14.31 13.51; Si71 3.64 9.33 14.70; O77 4.98 8.67 14.12; O101 3.06 13.45 14.71; H106 3.65 11.13 12.01; F119 3.23 8.61 16.04; F120 3.97 10.82 15.14; H121 3.26 12.51 14.81"}, "run_times": ["search for the lowest product with the learned potential PET-MAD and D3(BJ), 2 runs (121 atoms): 755 to 834 s each on 16 vCPUs (AMD EPYC).", "search for the step's paths with the learned potential PET-MAD and D3(BJ) (121 atoms): 4,398 s on 16 vCPUs (Intel Xeon).", "starts for a second search with the learned potential PET-MAD and D3(BJ) (121 atoms): 538 s on 8 vCPUs (AMD EPYC).", "searches for saddles and their ends with a learned potential, and not DFT (121 atoms): 172 s on one shared H100.", "single points on a second search's paths with the learned potential PET-MAD and D3(BJ) (121 atoms): 266 s on 4 vCPUs (AMD EPYC).", "first guesses at the step's saddles with the learned potential PET-MAD and D3(BJ) (121 atoms): 606 s on 16 vCPUs (AMD EPYC).", "relaxations with a learned potential, and not DFT (121 atoms): 68 s on one shared H100.", "checks of the proposed structures with the learned potential PET-MAD and D3(BJ) (121 atoms): 19 s on 8 vCPUs (AMD EPYC).", "search for adsorbed complexes with the learned potential PET-MAD and D3(BJ) (121 atoms): 698 s on 16 vCPUs (AMD EPYC).", "single points of a molecule or a capped cluster in HSE06-D3(BJ), ωB97M-V, r²SCAN+rVV10, in a triple-zeta basis, in PySCF, 5 runs (2 to 19 atoms): 10 to 149 s each on 8 vCPUs (AMD EPYC, Intel Xeon).", "CCSD(T) of a molecule or a capped cluster in a triple-zeta basis, with MP2 in a quadruple-zeta one, in PySCF, 4 runs (17 to 19 atoms): 454 to 896 s each on 16 vCPUs (AMD EPYC).", "CCSD(T) of a molecule or a capped cluster in a triple-zeta basis, with MP2 in a quadruple-zeta one, in PySCF (2 atoms): 10 s on 8 vCPUs (AMD EPYC)."]}